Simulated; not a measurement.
{"formula": "Rb8I3Cl4", "space_group": "C2/m", "property": "magnetic ground state among collinear orders", "method": {"name": "r²SCAN+rVV10", "program": "dft", "known_error": "On insulators without a U in our tests, it told rightly whether a magnet has a net moment or is an antiferromagnet in 124 of 135, missed measured ordered moments by 0.4 μB on average, and gave an order to 9 of 22 that really have none. Its competing phases and elements may have used any of our builds. Put on one zero, their energies agreed within 0.13 meV per atom in nine of ten, but about one magnetic run in fifty ended in another state."}, "notes": ["The moments are spins alone, and a site's is that within a sphere whose radius is about 0.4 of its atom's shortest bond.", "A label such as Rb2 counts that element's sites, in the structure's order.", "The values leave out spin–orbit coupling."], "caution": "Some of these results are doubtful; see the notes after them.", "structure": {"cell": {"a": 13.877, "b": 13.888, "c": 9.812, "beta": 134.82}, "sites": [["Rb", "4g", 0, 0.2604, 0], ["Rb", "4h", 0, 0.2564, 0.5], ["Rb", "4i", 0.2638, 0, 0.5184], ["Rb", "4i", 0.2703, 0, 0.0187], ["I", "2a", 0, 0, 0], ["I", "4e", 0.25, 0.25, 0], ["Cl", "2b", 0, 0.5, 0], ["Cl", "2d", 0, 0.5, 0.5], ["Cl", "4f", 0.25, 0.25, 0.5]], "relaxed_in": "r²SCAN+rVV10", "starting_structure": "a calculated one from the Alexandria database"}, "values": {"magnetic_order": "antiferromagnetic", "kind_of_order_is_decided_in_this_method": true, "net_moment_μB_per_formula_unit": 0.0, "site_moments_μB": {"Rb2": [0.01, -0.01], "Rb3": [0.01, -0.01], "Rb4": [0.01, -0.01], "Cl3": [0.01, -0.01]}, "list_of_orders": [{"order": "the ground state's order (spins opposed in all of the Rb3–Rb4 pairs at 4.59 Å, all of the Rb2–Rb4 pairs at 4.76 Å, all of the Rb4–Rb4 pairs at 6.64 Å, all of the Rb3–Rb3 pairs at 6.70 Å and all of the Rb4–Rb4 pairs at 6.96 Å)", "energy_meV_per_magnetic_atom": -2.6}, {"order": "spins opposed in none of the Rb3–Rb4 pairs at 4.59 Å, all of the Rb2–Rb4 pairs at 4.76 Å, none of the Rb4–Rb4 pairs at 6.64 Å, none of the Rb3–Rb3 pairs at 6.70 Å and all of the Rb4–Rb4 pairs at 6.96 Å", "energy_meV_per_magnetic_atom": -2.2}, {"order": "spins opposed in all of the Rb3–Rb4 pairs at 4.59 Å, none of the Rb2–Rb4 pairs at 4.76 Å, all of the Rb4–Rb4 pairs at 6.64 Å, all of the Rb3–Rb3 pairs at 6.70 Å and none of the Rb4–Rb4 pairs at 6.96 Å", "energy_meV_per_magnetic_atom": -2.1}, {"order": "parallel spins", "energy_meV_per_magnetic_atom": 0}]}, "ground_state": {"method": "r²SCAN+rVV10", "program": "dft", "energy_above_hull_meV_per_atom": 61}, "notes_on_the_results": {"notes": ["By their coarse meshes of k-points, the list's energies can be several meV off.", "Spins are opposed in all of the Rb3–Rb4 pairs at 4.59 Å and in all of the Rb2–Rb4 pairs at 4.76 Å. Each spin is spread over several atoms or lies between them. The spin density's absolute value adds up to 0.92 μB per formula unit, and the moments within atomic spheres, without their signs, to 0.09. The state that counts as parallel spins has a net moment of 0.99 μB per formula unit.", "This is the lowest state found from 18 collinear starts. The list's distances and energies, per magnetic atom, are from rougher runs with fewer k-points, on the structure relaxed from parallel spins. With the full k-points, and relaxed only where that promised a gain, this state lies 2.7 meV per magnetic atom below parallel spins. Relaxing this order promised next to no gain, so its structure is the one to which the parallel start relaxed. Most of the moment lies outside the spheres of the atoms that count as magnetic, so these energies aren't couplings between those atoms' spins. The list leaves out the starts that lost their opposed spins, or that were compared only on other k-points, and some higher states. In the list, the state at 0 is a metal. The atoms that count as magnetic here are 3/4 of the Rb."]}}